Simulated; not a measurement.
{"formula": "YNbRh2Sb2", "space_group": "Pmn2_1", "property": "electronic permittivity and Born charges", "method": {"name": "HSE06 perturbation theory, with the ions held, on the structure from r²SCAN", "program": "dft", "known_error": "In our tests of HSE06 on 19 crystals without moments, the electronic permittivity was typically 2% from the measured one, and at worst 35% too low."}, "notes": ["The indices and the reflectance, at normal incidence, hold well below the gap and above the vibrations, and the polarisability is by Clausius and Mossotti's relation. A single permittivity is a mean over directions, and the single index and the reflectance follow from the mean electronic permittivity. The principal indices are listed lowest first, and the birefringence is their spread.", "Tensors have x along a and y in the plane of a and b, and a Born tensor is that of the atom at its site's listed position, with a row for each direction of the field. An element's sites are numbered in the structure's order.", "The structure's stability wasn't tested in HSE06.", "The values leave out spin–orbit coupling."], "caution": "Some of these results are doubtful; see the notes after them.", "values": {"electronic_permittivity": 15.5, "refractive_index": 3.94, "principal_refractive_indices": [3.939, 3.94, 3.95], "birefringence": 0.012, "reflectance_below_the_gap": 0.354, "electronic_polarisability_Å3_per_formula_unit": 25.2, "electronic_permittivity_tensor": [[15.5, 0, 0], [0, 15.5, 0], [0, 0, 15.6]], "born_charges_e": [{"site": "Y", "mean": 2.69, "tensor": [[2.45, 0, 0], [0, 3.05, -0.41], [0, 0.03, 2.55]]}, {"site": "Nb", "mean": 3.44, "tensor": [[3.78, 0, 0], [0, 3.0, 0.14], [0, -0.11, 3.55]]}, {"site": "Rh1", "mean": -4.89, "tensor": [[-4.95, 0, 0], [0, -4.58, 0.77], [0, 0.24, -5.15]]}, {"site": "Rh2", "mean": -4.06, "tensor": [[-4.07, 0, 0], [0, -4.19, -0.41], [0, -0.16, -3.9]]}, {"site": "Sb1", "mean": 1.12, "tensor": [[1.44, 0, 0], [0, 0.93, -0.11], [0, -0.25, 1.0]]}, {"site": "Sb2", "mean": 1.7, "tensor": [[1.35, 0, 0], [0, 1.8, -0.12], [0, -0.07, 1.95]]}]}, "structure": {"cell": {"a": 4.476, "b": 8.972, "c": 6.337}, "sites": [["Y", "2a", 0, 0.1236, 0], ["Nb", "2a", 0, 0.6208, 0.0142], ["Rh", "2a", 0, 0.3905, 0.2737], ["Rh", "2a", 0, 0.849, 0.2341], ["Sb", "2a", 0, 0.13, 0.4957], ["Sb", "2a", 0, 0.624, 0.523]], "relaxed_in": "r²SCAN", "starting_structure": "a calculated one from the Open Quantum Materials Database"}, "ground_state": {"method": "r²SCAN", "program": "dft", "energy_above_hull_meV_per_atom": 0, "magnetic_order": "none"}, "notes_on_the_results": {"notes": ["Where the gap without exact exchange is narrow or closed, as it is here, HSE06's electronic permittivity can be far off.", "The remaining notes are on the crystal's structure and ground state.", "Without spin–orbit coupling, a narrow gap in r²SCAN of a compound of Sb, Te, Hg or Tl can be too wide as well as too narrow."]}, "run_times": {"this_property": ["HSE06 single point (12 atoms, 36 k-points): 23 s on 16 vCPUs (Intel Xeon).", "HSE06 DFPT permittivity and Born charges with their ground state (12 atoms, 36 k-points, further k-points of its own for the field's response): 2.5 min on 32 vCPUs (Intel Xeon).", "Together these used 88 vCPU-minutes."]}}